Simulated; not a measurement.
{"material": "amorphous Sc₀.₇Zr₀.₃O₁.₂N₀.₃ on GaN", "family": "amorphous insulators on GaN and silicon carbide", "design": {"channel": "GaN", "host": "Sc", "guest": "Zr", "share": 0.3, "nitrogen": 0.2}, "what": "band alignment of amorphous Sc₀.₇Zr₀.₃O₁.₂N₀.₃ on GaN(0001)", "method": "The line-up is the mean of 10 stacks in r²SCAN, and the insulator's edges are the median of 6 vibrating cells in dielectric-dependent PBE0. All were quenched with the learned potential PET-MAD. The channel's edges are HSE06's, with spin–orbit coupling. The code is our DFT code, but for the channel's lattice and spin–orbit shift and the permittivity, which are VASP's. The interfaces are abrupt, with no interlayer. A stack has a gap if r²SCAN gives it over 0.3 eV at its one k-point. The others are averaged in, and the barriers are unsound if they are the majority. The optical permittivity is from r²SCAN in VASP.", "check_against_measurements": {"summary": "Barriers for holes were compared with 18 photoemission values from three groups, mostly of simple oxides on GaN. A change of insulator within one group's values was 0.63 eV off, against 1.03 eV for predicting no change, but among the metal oxides alone it was hardly better than predicting no change. Barriers for electrons failed the same check (1.6 eV off, no better than no change), and oxynitrides, the interface's own dipole and the other properties are unchecked.", "properties": {"barrier for holes": {"bar": "missed, with an error in a change of 0.63 eV, where 0.5 was allowed and predicting no change gives 1.03", "least_change_taken_as_resolved": "0.65 eV"}}, "failed": {"barrier for electrons": "an error in a change of 1.63 eV, against a bar of 0.50 and 1.60 for predicting no change"}}, "known_limit": "Against 12 measured cases on GaN and SiC, ten of this method's conduction edges were within about 0.8 eV, as often high as low. MgO's was about 3 eV too low, and that of an oxide of Al and Ti 1.5 eV too high. So a change in the barrier for electrons between insulators was no better than predicting none.", "caveats": ["By our own rule, a cell is partly crystallised if its cations' strongest Bragg peak is over half a perfect crystal's. Glassy ones have 0.15 to 0.4 of it, and some lie between.", "The hybrid's gaps of these glasses can miss those of real films by about 2 eV either way. Silica's is 9.9 eV against a measured 8.9 (Afanas'ev and Stesmans, 2000), and MgO's barriers on GaN are 2.3 eV for holes and 0.1 for electrons, against a measured 1.2 and 2.8 (Supardan and colleagues, 2019)."], "percent_of_stacks_with_a_gap": 100.0, "channel_gap_ev": 3.154, "values": {"electron_barrier_ev": 1.148, "hole_barrier_ev": 0.063, "insulator_gap_ev": 4.365, "density_g_cm3": 4.226, "optical_permittivity": 4.922}, "standard_errors_of_sampling": {"electron_barrier_ev": 0.16, "hole_barrier_ev": 0.151, "insulator_gap_ev": 0.099, "density_g_cm3": 0.051, "optical_permittivity": 0.083}, "partly_crystallised_but_counted_with_the_rest": {"stacks": "4 of 10", "cells_of_the_glass": "3 of 6"}, "definitions": "The barrier for holes is the channel's valence edge less the insulator's, and that for electrons is the insulator's conduction edge less the channel's. By our own rule, the glass's valence edge passes over one filled level for every 20 anions, which in oxides usually puts it 0.2 to 0.7 eV under the highest, and with nitrogen can put it further. Its conduction edge passes over up to as many empty levels that are spread over fewer than ten atoms.", "run_times": ["r²SCAN and HSE06 on the channel's crystal in our DFT code (4 atoms): 11 s on 16 vCPUs (Intel Xeon).", "melt, quench and vibrations of the glass with PET-MAD, 6 runs (100 atoms): 1,825 to 1,915 s each on 4 vCPUs (AMD EPYC).", "r²SCAN relaxation of the glass in our DFT code, 6 runs (100 atoms): 185 to 1,062 s each on 16 vCPUs (AMD EPYC, Intel Xeon).", "levels of the glass in our DFT code, once with HSE06 and twice with dielectric-dependent PBE0, 6 runs (100 atoms): 205 to 370 s each on 16 vCPUs (AMD EPYC, Intel Xeon).", "melt and quench of the insulator on the channel with PET-MAD, 10 runs (286 atoms): 1,325 to 2,930 s each on 16 vCPUs (AMD EPYC).", "r²SCAN relaxation of the stack in our DFT code, 10 runs (376 atoms): 359 to 1,018 s each on 16 vCPUs (AMD EPYC, Intel Xeon)."]}